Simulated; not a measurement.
{"material": "amorphous Si₀.₈P₀.₂O₂.₁ on monolayer MoSe₂", "family": "amorphous insulators on monolayer channels", "design": {"channel": "MoSe2", "host": "Si", "guest": "P", "share": 0.2, "nitrogen": 0}, "what": "one periodic stack of amorphous Si₀.₈P₀.₂O₂.₁ and monolayer MoSe₂, with two interfaces", "formula": "Mo12H8O88P8Se24Si32", "method": "A stack is periodic, with one perfect trigonal prismatic sheet of 12 formula units between the two faces of a film of the insulator. The film was melted and quenched alone by the learned potential PET-MAD, with every mass set to 25 u, and four hydrogens on each face, which extra anions balance (two H₂O in an oxide). Restraints kept it within 21 Å, the anions apart, and each hydrogen on an anion near its face. That potential, with D3's dispersion, laid the sheet on the film and set the stack's height. Then r²SCAN+rVV10 relaxed its atoms for up to about eight steps at Γ, and r²SCAN at one other k-point lined up the sheet and the film's middle by the potentials at their atoms. The insulator's edges are medians over 6 cells of the glass alone, which PET-MAD quenched and r²SCAN relaxed. They are from PBE0 with 1/ε∞ of exact exchange, in one snapshot of PET-MAD's zero-point and 300 K vibrations. The sheet is cut from the 2H crystal, as r²SCAN+rVV10 relaxes that. Its edges are the free sheet's in HSE06, each moved as spin–orbit coupling moves r²SCAN's. The code is our DFT code, but for the crystal, the spin–orbit shifts and the glass's ε∞, which are VASP's.", "check_against_measurements": {"summary": "This method failed its check, against 20 barriers for holes by photoemission on MoS₂ and WS₂ of one or more layers. A change of insulator was 1.31 eV off (root mean square), where 0.5 was allowed and predicting no change gives 1.28. The values were 1.0 eV off, and the worst, one each of TiO₂ and ZnO, 2.5 eV. Three changes of channel on silica were 0.95 eV off, against 0.57. Six conduction edges by internal photoemission were from 0.4 eV too low to 1.4 eV too high. These figures are from before hydrogen was tethered to the anions in the melt. The channel's gap, which the barrier for electrons subtracts, is unchecked, as are the density, the permittivity and the bonds.", "properties": {}}, "caveats": ["The barriers rest on the dipoles of the film's faces, which the potential and the assumed amount of hydrogen set, and the standard errors leave that out. The potential feels no long-range field, and nothing keeps a film unpolarised. So a stack's barriers are for the film's middle, between faces whose own can differ by 2 eV. An insulator that is grown on a sheet may meet it quite differently, and its screening of the sheet's gap isn't included.", "A stack has a gap if r²SCAN gives it over 0.3 eV at its one k-point. The others are averaged in, and the mean is unsound if they are the majority.", "By our own rule, a cell is partly crystallised if its cations' strongest Bragg peak is over half a perfect crystal's. Glassy ones have 0.15 to 0.4 of it, and some lie between.", "The hybrid's gaps of these glasses can miss those of real films by about 2 eV either way. Silica's is 9.9 eV against a measured 8.9 (Afanas'ev and Stesmans, 2000).", "The quick quench leaves defects in some films, such as molecules of water, or silicon with under four anions."], "this_stack": {"electron_barrier_ev": 3.077, "hole_barrier_ev": 4.348, "r2scan_gap_at_one_k_point_ev": 2.004}, "mean_of_all_stacks": {"electron_barrier_ev": 2.487, "hole_barrier_ev": 4.941, "percent_with_a_gap": 81.25}, "partly_crystallised": false, "strongest_bragg_peak_of_the_cations": 0.183, "closest_pair_across_without_hydrogen": {"atoms": "Se–O", "angstrom": 3.13}, "hydrogens_on_no_anion": 0, "oxygens_with_two_or_more_hydrogens": 0, "silicons_with_under_four_anions": 0, "quench_ps": 13.8, "structure_from_learned_potential": {"lattice_angstrom": [[11.46, 0.0, 0.0], [-5.73, 9.924, 0.0], [0.0, 0.0, 27.376]], "sites_fractional": [["Mo", 0.1577, 0.6539, 0.0574], ["Se", 0.8226, 0.3181, 0.9982], ["Se", 0.8246, 0.3221, 0.1178], ["Mo", 0.3248, 0.9877, 0.0577], ["Se", 0.9913, 0.6544, 0.9966], ["Se", 0.9885, 0.6526, 0.1164], ["Mo", 0.159, 0.1549, 0.0574], ["Se", 0.8243, 0.8214, 0.997], ["Se", 0.8246, 0.8204, 0.1179], ["Mo", 0.3254, 0.4877, 0.0579], ["Se", 0.9917, 0.1547, 0.9971], ["Se", 0.9925, 0.1546, 0.118], ["Mo", 0.4911, 0.8203, 0.0578], ["Se", 0.1594, 0.4874, 0.9977], ["Se", 0.1581, 0.488, 0.1183], ["Mo", 0.4913, 0.3207, 0.0574], ["Se", 0.1589, 0.9881, 0.9969], ["Se", 0.1576, 0.9875, 0.1177], ["Mo", 0.6575, 0.6537, 0.0574], ["Se", 0.3252, 0.3216, 0.997], ["Se", 0.3252, 0.3208, 0.1177], ["Mo", 0.8249, 0.9879, 0.0578], ["Se", 0.4911, 0.6542, 0.9972], ["Se", 0.4919, 0.6541, 0.1183], ["Mo", 0.6559, 0.1525, 0.0583], ["Se", 0.3249, 0.8208, 0.9971], ["Se", 0.3238, 0.8202, 0.118], ["Mo", 0.8227, 0.4874, 0.0568], ["Se", 0.4913, 0.1536, 0.9971], ["Se", 0.4901, 0.1542, 0.1184], ["Mo", 0.9913, 0.8211, 0.0571], ["Se", 0.6569, 0.4876, 0.9964], ["Se", 0.6575, 0.4877, 0.1179], ["Mo", 0.9924, 0.3209, 0.0579], ["Se", 0.6574, 0.9872, 0.9976], ["Se", 0.6576, 0.9865, 0.1185], ["O", 0.0722, 0.2524, 0.2536], ["Si", 0.3149, 0.6928, 0.7069], ["O", 0.2204, 0.7602, 0.6996], ["O", 0.7921, 0.8999, 0.3845], ["O", 0.3789, 0.5613, 0.5756], ["O", 0.2173, 0.5403, 0.334], ["Si", 0.7166, 0.6118, 0.7454], ["O", 0.4015, 0.5047, 0.481], ["Si", 0.2591, 0.4419, 0.3629], ["Si", 0.5493, 0.3166, 0.3872], ["O", 0.1309, 0.1307, 0.4], ["O", 0.8021, 0.9492, 0.4797], ["Si", 0.9002, 0.0844, 0.5105], ["O", 0.376, 0.8093, 0.8286], ["P", 0.7389, 0.2237, 0.4935], ["O", 0.2819, 0.0594, 0.3506], ["Si", 0.9909, 0.9864, 0.8084], ["Si", 0.9293, 0.93, 0.5974], ["O", 0.932, 0.9618, 0.6552], ["Si", 0.8094, 0.0388, 0.363], ["O", 0.4076, 0.5273, 0.386], ["O", 0.6297, 0.9943, 0.8455], ["O", 0.4007, 0.275, 0.4071], ["Si", 0.9443, 0.8894, 0.7036], ["Si", 0.0933, 0.7253, 0.272], ["O", 0.5146, 0.2895, 0.2489], ["Si", 0.7413, 0.6387, 0.568], ["O", 0.6574, 0.4882, 0.7078], ["O", 0.0553, 0.9036, 0.5878], ["O", 0.5599, 0.3845, 0.3341], ["O", 0.4022, 0.591, 0.8351], ["O", 0.2678, 0.0374, 0.4452], ["O", 0.2777, 0.3553, 0.6351], ["O", 0.0335, 0.8514, 0.4832], ["O", 0.9396, 0.049, 0.5627], ["Si", 0.5786, 0.0619, 0.4047], ["O", 0.8741, 0.4432, 0.3697], ["O", 0.5114, 0.9976, 0.7633], ["O", 0.0964, 0.8521, 0.2996], ["Si", 0.1945, 0.9198, 0.4842], ["O", 0.4718, 0.8117, 0.7061], ["O", 0.6721, 0.4201, 0.4219], ["O", 0.9428, 0.4129, 0.8128], ["Si", 0.3093, 0.7861, 0.4265], ["O", 0.4889, 0.3236, 0.6388], ["O", 0.4426, 0.064, 0.8487], ["Si", 0.9589, 0.7026, 0.8089], ["O", 0.8175, 0.1547, 0.2255], ["O", 0.9166, 0.1608, 0.397], ["O", 0.654, 0.1035, 0.4574], ["O", 0.9864, 0.4516, 0.9052], ["P", 0.5872, 0.9487, 0.727], ["O", 0.6691, 0.5443, 0.2625], ["O", 0.1739, 0.5757, 0.8506], ["O", 0.7959, 0.7271, 0.4477], ["O", 0.9923, 0.9922, 0.7493], ["O", 0.8102, 0.6013, 0.7882], ["Si", 0.269, 0.1266, 0.4007], ["P", 0.0169, 0.5091, 0.8513], ["Si", 0.7074, 0.9223, 0.8215], ["O", 0.7177, 0.5461, 0.6151], ["O", 0.331, 0.6642, 0.4419], ["O", 0.0633, 0.8507, 0.6945], ["Si", 0.2144, 0.0079, 0.2979], ["Si", 0.364, 0.5201, 0.6333], ["Si", 0.4416, 0.4986, 0.5367], ["O", 0.4408, 0.9281, 0.4158], ["O", 0.6693, 0.0386, 0.3656], ["O", 0.278, 0.6197, 0.7598], ["O", 0.0915, 0.7427, 0.2137], ["P", 0.0724, 0.7232, 0.7102], ["Si", 0.5554, 0.621, 0.8301], ["O", 0.7937, 0.793, 0.5843], ["O", 0.2955, 0.5883, 0.6646], ["O", 0.8271, 0.1738, 0.5202], ["O", 0.8403, 0.3403, 0.4579], ["O", 0.5703, 0.5185, 0.8669], ["O", 0.132, 0.1006, 0.8318], ["O", 0.3094, 0.313, 0.2358], ["O", 0.0376, 0.1815, 0.4801], ["O", 0.1547, 0.3675, 0.4071], ["O", 0.5829, 0.743, 0.4401], ["O", 0.2438, 0.3291, 0.3225], ["O", 0.2243, 0.7393, 0.3742], ["Si", 0.487, 0.9672, 0.8223], ["O", 0.866, 0.072, 0.3074], ["Si", 0.7442, 0.8314, 0.4383], ["O", 0.6617, 0.2615, 0.5252], ["O", 0.1477, 0.1024, 0.2841], ["O", 0.3196, 0.0192, 0.2566], ["O", 0.5888, 0.6045, 0.774], ["P", 0.2921, 0.7, 0.3314], ["Si", 0.8277, 0.4518, 0.4244], ["O", 0.2339, 0.7254, 0.284], ["Si", 0.0605, 0.2112, 0.4222], ["Si", 0.9165, 0.2007, 0.272], ["O", 0.0758, 0.7348, 0.7687], ["O", 0.6034, 0.5877, 0.5382], ["Si", 0.3518, 0.2821, 0.6083], ["P", 0.2133, 0.9758, 0.5907], ["O", 0.389, 0.3434, 0.5531], ["Si", 0.9026, 0.7031, 0.4776], ["O", 0.2262, 0.8021, 0.4704], ["O", 0.4384, 0.7661, 0.3341], ["O", 0.9278, 0.5991, 0.4458], ["O", 0.6718, 0.0444, 0.6904], ["P", 0.6225, 0.4091, 0.281], ["Si", 0.3089, 0.6507, 0.817], ["P", 0.2005, 0.2536, 0.2721], ["O", 0.9346, 0.3332, 0.2992], ["O", 0.6558, 0.7767, 0.8461], ["O", 0.8047, 0.7548, 0.7175], ["Si", 0.5958, 0.478, 0.654], ["O", 0.9913, 0.6333, 0.8551], ["O", 0.9709, 0.8422, 0.8266], ["O", 0.2512, 0.1216, 0.6079], ["O", 0.8683, 0.007, 0.8279], ["O", 0.5141, 0.5623, 0.654], ["O", 0.9654, 0.5957, 0.6914], ["O", 0.8504, 0.6378, 0.5308], ["O", 0.2562, 0.9946, 0.5355], ["O", 0.2693, 0.9087, 0.6191], ["Si", 0.4366, 0.611, 0.4372], ["O", 0.7326, 0.3653, 0.2862], ["Si", 0.8812, 0.4352, 0.3116], ["O", 0.9706, 0.5829, 0.2887], ["O", 0.6642, 0.9009, 0.7634], ["O", 0.5588, 0.1811, 0.3827], ["H", 0.4371, 0.3053, 0.2404], ["H", 0.168, 0.8236, 0.2013], ["H", 0.4036, 0.1043, 0.2531], ["H", 0.8239, 0.2223, 0.203], ["H", 0.1491, 0.1917, 0.8306], ["H", 0.3592, 0.0594, 0.8398], ["H", 0.9014, 0.3684, 0.9072], ["H", 0.6315, 0.4886, 0.8568]]}, "structure_after_r2scan": {"lattice_angstrom": [[11.46, 0.0, 0.0], [-5.73, 9.924, 0.0], [0.0, 0.0, 27.376]], "sites_fractional": [["Mo", 0.1355, 0.6037, 0.0507], ["Se", 0.8013, 0.2689, 0.9908], ["Se", 0.8028, 0.2713, 0.1111], ["Mo", 0.3029, 0.9376, 0.0509], ["Se", 0.9691, 0.6047, 0.99], ["Se", 0.968, 0.6029, 0.111], ["Mo", 0.1364, 0.1047, 0.0508], ["Se", 0.8027, 0.7712, 0.9899], ["Se", 0.8027, 0.7709, 0.1116], ["Mo", 0.3033, 0.4378, 0.0511], ["Se", 0.9698, 0.1044, 0.99], ["Se", 0.9699, 0.1043, 0.1115], ["Mo", 0.4695, 0.7707, 0.0509], ["Se", 0.1373, 0.4376, 0.9903], ["Se", 0.1363, 0.4378, 0.1118], ["Mo", 0.4696, 0.2708, 0.0508], ["Se", 0.1362, 0.9377, 0.9901], ["Se", 0.1361, 0.9376, 0.1114], ["Mo", 0.6361, 0.6044, 0.0507], ["Se", 0.3032, 0.2713, 0.9901], ["Se", 0.3031, 0.2709, 0.1116], ["Mo", 0.8028, 0.9378, 0.0508], ["Se", 0.4693, 0.6043, 0.99], ["Se", 0.47, 0.6044, 0.1117], ["Mo", 0.6348, 0.1027, 0.0512], ["Se", 0.3027, 0.7708, 0.9901], ["Se", 0.3022, 0.7704, 0.1115], ["Mo", 0.8022, 0.4378, 0.0505], ["Se", 0.4694, 0.1038, 0.9902], ["Se", 0.4689, 0.1041, 0.1119], ["Mo", 0.969, 0.7706, 0.0508], ["Se", 0.6357, 0.4375, 0.9899], ["Se", 0.6361, 0.438, 0.1115], ["Mo", 0.9704, 0.271, 0.0508], ["Se", 0.6357, 0.9371, 0.9902], ["Se", 0.636, 0.9368, 0.1119], ["O", 0.0932, 0.2676, 0.2551], ["Si", 0.3145, 0.7054, 0.7105], ["O", 0.2151, 0.7662, 0.7015], ["O", 0.809, 0.9208, 0.3859], ["O", 0.3814, 0.5844, 0.5776], ["O", 0.2312, 0.5561, 0.3323], ["Si", 0.7152, 0.6252, 0.7472], ["O", 0.4099, 0.5351, 0.4824], ["Si", 0.2715, 0.4602, 0.3636], ["Si", 0.5588, 0.3315, 0.3875], ["O", 0.1396, 0.1521, 0.4041], ["O", 0.8177, 0.9636, 0.4817], ["Si", 0.9078, 0.1003, 0.5128], ["O", 0.3732, 0.8156, 0.8356], ["P", 0.7354, 0.2246, 0.4936], ["O", 0.2758, 0.0563, 0.3604], ["Si", 0.9895, 0.9935, 0.8132], ["Si", 0.941, 0.9503, 0.6009], ["O", 0.9413, 0.9816, 0.6587], ["Si", 0.8243, 0.0574, 0.3625], ["O", 0.4201, 0.5464, 0.387], ["O", 0.6289, 0.001, 0.8516], ["O", 0.411, 0.2875, 0.4089], ["Si", 0.9456, 0.9034, 0.7071], ["Si", 0.0966, 0.7339, 0.2717], ["O", 0.5407, 0.3154, 0.2491], ["Si", 0.7459, 0.6591, 0.5701], ["O", 0.6565, 0.502, 0.7091], ["O", 0.066, 0.9218, 0.5919], ["O", 0.5651, 0.3991, 0.3348], ["O", 0.4003, 0.5976, 0.8379], ["O", 0.2717, 0.0669, 0.4566], ["O", 0.2802, 0.3709, 0.6334], ["O", 0.0381, 0.8622, 0.487], ["O", 0.9517, 0.0675, 0.5649], ["Si", 0.5914, 0.0779, 0.4006], ["O", 0.89, 0.4469, 0.375], ["O", 0.5067, 0.0038, 0.7704], ["O", 0.1123, 0.8674, 0.2982], ["Si", 0.1992, 0.9299, 0.487], ["O", 0.4702, 0.8266, 0.7095], ["O", 0.6825, 0.434, 0.4223], ["O", 0.9536, 0.4383, 0.8013], ["Si", 0.3173, 0.8068, 0.4203], ["O", 0.49, 0.3378, 0.639], ["O", 0.4442, 0.072, 0.8565], ["Si", 0.9562, 0.7095, 0.8116], ["O", 0.8397, 0.1706, 0.2255], ["O", 0.9254, 0.181, 0.3976], ["O", 0.6705, 0.1135, 0.4527], ["O", 0.9617, 0.4259, 0.8952], ["P", 0.5848, 0.9594, 0.7337], ["O", 0.6989, 0.5684, 0.2684], ["O", 0.1681, 0.5771, 0.8527], ["O", 0.8035, 0.7406, 0.4476], ["O", 0.9914, 0.0014, 0.754], ["O", 0.8084, 0.6128, 0.7895], ["Si", 0.2742, 0.1417, 0.4071], ["P", 0.0117, 0.5107, 0.8466], ["Si", 0.7046, 0.9277, 0.8271], ["O", 0.7171, 0.5602, 0.6156], ["O", 0.3423, 0.6885, 0.4376], ["O", 0.0628, 0.8625, 0.698], ["Si", 0.2319, 0.0215, 0.3038], ["Si", 0.3654, 0.5362, 0.6346], ["Si", 0.4502, 0.53, 0.538], ["O", 0.4487, 0.9495, 0.4113], ["O", 0.6814, 0.0527, 0.3619], ["O", 0.2791, 0.6347, 0.7636], ["O", 0.0673, 0.7314, 0.2143], ["P", 0.0689, 0.7332, 0.7133], ["Si", 0.5534, 0.6276, 0.833], ["O", 0.8065, 0.8126, 0.5883], ["O", 0.2973, 0.6008, 0.6681], ["O", 0.8213, 0.1764, 0.5228], ["O", 0.8436, 0.353, 0.4643], ["O", 0.5631, 0.5197, 0.8681], ["O", 0.1308, 0.1048, 0.837], ["O", 0.3322, 0.333, 0.2392], ["O", 0.0416, 0.2063, 0.4823], ["O", 0.1649, 0.3893, 0.4078], ["O", 0.5952, 0.7672, 0.4396], ["O", 0.2579, 0.3444, 0.3255], ["O", 0.2354, 0.7577, 0.368], ["Si", 0.4849, 0.9737, 0.8295], ["O", 0.887, 0.09, 0.3081], ["Si", 0.7573, 0.8499, 0.4389], ["O", 0.6409, 0.2464, 0.522], ["O", 0.1727, 0.1209, 0.2877], ["O", 0.3522, 0.0407, 0.2687], ["O", 0.588, 0.6174, 0.7762], ["P", 0.3027, 0.7147, 0.3259], ["Si", 0.8364, 0.462, 0.4276], ["O", 0.2393, 0.7323, 0.2785], ["Si", 0.0683, 0.2339, 0.4241], ["Si", 0.9371, 0.2178, 0.272], ["O", 0.0749, 0.7456, 0.7715], ["O", 0.6111, 0.6235, 0.5405], ["Si", 0.3592, 0.3034, 0.6058], ["P", 0.224, 0.9934, 0.5943], ["O", 0.4054, 0.3759, 0.5527], ["Si", 0.9065, 0.715, 0.4794], ["O", 0.2289, 0.8204, 0.4626], ["O", 0.4492, 0.7836, 0.3284], ["O", 0.9342, 0.6107, 0.4488], ["O", 0.6747, 0.0595, 0.6992], ["P", 0.6424, 0.4293, 0.2841], ["Si", 0.3069, 0.6583, 0.8214], ["P", 0.2213, 0.2706, 0.2746], ["O", 0.952, 0.3486, 0.3001], ["O", 0.6546, 0.7815, 0.8509], ["O", 0.8032, 0.7688, 0.7191], ["Si", 0.5968, 0.4918, 0.6552], ["O", 0.985, 0.633, 0.8563], ["O", 0.9685, 0.8483, 0.8308], ["O", 0.2607, 0.1452, 0.5968], ["O", 0.8659, 0.0134, 0.8321], ["O", 0.5149, 0.5759, 0.655], ["O", 0.9589, 0.6082, 0.6941], ["O", 0.8489, 0.6498, 0.5322], ["O", 0.2613, 0.9703, 0.5415], ["O", 0.2834, 0.9505, 0.6317], ["Si", 0.4484, 0.6358, 0.4366], ["O", 0.7456, 0.3783, 0.2931], ["Si", 0.8964, 0.4465, 0.3164], ["O", 0.9831, 0.5978, 0.2968], ["O", 0.6558, 0.9038, 0.7695], ["O", 0.5735, 0.1995, 0.3804], ["H", 0.4599, 0.3266, 0.2416], ["H", 0.1247, 0.8103, 0.1951], ["H", 0.433, 0.1274, 0.2636], ["H", 0.8462, 0.2305, 0.1996], ["H", 0.1558, 0.1982, 0.8357], ["H", 0.3596, 0.068, 0.8508], ["H", 0.8777, 0.3422, 0.8913], ["H", 0.6381, 0.5052, 0.8646]]}, "definitions": "The barrier for holes is the channel's valence edge less the insulator's, and that for electrons is the insulator's conduction edge less the channel's. By our own rule, the glass's valence edge passes over one filled level for every 20 anions, which in oxides usually puts it 0.2 to 0.7 eV under the highest, and with nitrogen can put it further. Its conduction edge passes over up to as many empty levels that are spread over fewer than ten atoms.", "run_times": ["r²SCAN and HSE06 on the channel in our DFT code, 2 runs (3 to 12 atoms): 10 to 58 s each on 16 vCPUs (AMD EPYC).", "melt, quench and vibrations of the glass with PET-MAD, 6 runs (124 atoms): 1,257 to 6,115 s each on 4 vCPUs (AMD EPYC, Intel Xeon).", "r²SCAN relaxation of the glass in our DFT code, 6 runs (124 atoms): 129 to 330 s each on 16 vCPUs (AMD EPYC, Intel Xeon).", "levels of the glass in our DFT code, once with HSE06 and twice with dielectric-dependent PBE0, 6 runs (124 atoms): 301 to 378 s each on 16 vCPUs (AMD EPYC).", "melt and quench of the film with PET-MAD, 16 runs (136 atoms): 2,021 to 2,510 s each on 4 vCPUs (AMD EPYC).", "relaxation of the sheet on the film with PET-MAD and D3, 16 runs (172 atoms): 573 to 1,009 s each on 4 vCPUs (AMD EPYC).", "r²SCAN+rVV10 relaxation of the stack in our DFT code, 16 runs (172 atoms): 79 to 192 s each on 16 vCPUs (AMD EPYC, Intel Xeon)."]}